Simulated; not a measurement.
{"material": "A monolayer of SnTe, of SnS's type, at −2% biaxial strain", "series": ["A monolayer of SnTe: the biaxial strain changes"], "method": "Plane-wave PAW DFT in VASP, with static nuclei and a dipole correction, for a free-standing layer. It's relaxed in r²SCAN+rVV10 at 500 eV and 10×10 k-points, and everything is relaxed again in each of r²SCAN, PBEsol and LDA. In r²SCAN+rVV10 and r²SCAN, in which some of its forms have small gaps, the energies of its path and forms are instead from single points on those structures, with 20×20 k-points. The strain is from each method's own relaxed lattice (positive is tensile), and is held. No larger cell was tried, so an antipolar or other form could lie lower. HSE06 gives single points on the r²SCAN+rVV10 structures, at 500 eV and 10×10 k-points. Levels are generalised Kohn–Sham ones, on the mesh and the lines of symmetry, or for HSE06 on its mesh and at the main method's edges and valleys. Spin–orbit coupling is left out unless it's named, and starts with spin were tried in r²SCAN+rVV10. The layer's type of structure is assumed, and it may never have been made in that form. The polar form is tested by shaking it and relaxing it again without symmetry, in one cell. A reversal is the same in every cell, on the polar form's lattice. Its path is a climbing-image elastic band without symmetry, by way of the lowest of several forms that lie midway between the polarities. Any other of those that lies under that band's top gets a band too, and the lowest top, to within 1%, is the barrier. It's tested for a lower way beside it, by its curvatures or, if it's a midway form, by a shake. HSE06's barrier is only the highest of its energies at the summits and wells of r²SCAN+rVV10's path, and not its own saddle's. Real layers switch by nuclei and moving walls, so the barrier gives no coercive field or Curie temperature. The FFT grids are set by hand, so that compared runs share them, and VASP warns wherever one is under its accurate size.", "definitions": "The layer has two puckered planes, in a rectangular cell of 4 atoms. Its polar shift is the metals' along x (armchair), against the chalcogens that they face across the layer. The polarisation is the dipole per area, from Berry phases on the straight way from no shift, and the effective charge is a metal's share of that dipole over the shift. The barrier is the top of the path over the polar form, with that form's lattice held.", "known_errors": ["Against measurements, r²SCAN+rVV10's mean absolute error, as a share of their mean, is 0.4% for lattice constants (16 values; 8% in changes between like cases, with 15 of 16 the right way; mark met); 21% for polar displacements in the types of NbOI₂ and CuInP₂S₆ (8 values, mostly too low; 33% in changes between like cases, with 5 of 5 the right way; mark missed); 5% for the metals' pairing in NbOI₂'s type (3 values, mostly too high; 16% in changes between like cases, with 3 of 3 the right way; mark met); and it's right on whether one cell is polar, antipolar or centred for 17 of 17 compounds (mark met). The marks are our own, and were set beforehand. Nearly all those measurements are of bulk crystals, and some at room temperature. They don't include the lattices of SnS, SnSe, GeS or GeSe, on which the methods differ far more.", "Polarisations and barriers weren't checked against measurements. In an early sample of these monolayers, r²SCAN+rVV10's barriers differ from the RPA's by 4.6% (4 cases, mostly above, and 8% at worst). A barrier depends steeply on the lattice. Repeats with other shakes and four times the search found no lower form, and moved the relaxed barriers by up to 0.2 meV a cell in SnS, GeSe and In₂Se₃, and 2.5 meV (0.9%) in CuInP₂S₆.", "In an early sample, Quantum ESPRESSO differs from VASP by 0.1% (2 cases, mostly below, and 0.8% at worst) in the polarisation, and 3.0% (2 cases, and 47% at worst) in the barrier. Each such percentage is the sum of the differences' sizes over the sum of the values'. A later case can differ by more than the sample's worst.", "Band edges and gaps weren't checked against measurements. These methods' gaps, HSE06's included, are usually under a free layer's quasiparticle gap."], "doubts": ["Some of these results are doubtful; see the notes after them."], "verdict": {"r²SCAN+rVV10": "The polar form is a local minimum.", "r²SCAN": "The polar form is a local minimum.", "PBEsol": "It has no polar well of 0.1 meV a cell or more.", "LDA": "It has no polar well of 0.1 meV a cell or more.", "methods_agree_on_whether_it_has_a_stable_polar_form": "no"}, "form_relaxed_from_a_polar_start": {"r²SCAN+rVV10": {"lattice_A": [4.513, 4.411], "thickness_A": 3.12}, "r²SCAN": {"lattice_A": [4.596, 4.415], "thickness_A": 3.08}, "PBEsol": {"lattice_A": [4.384, 4.384], "thickness_A": 3.21}, "LDA": {"lattice_A": [4.347, 4.347], "thickness_A": 3.19}, "r²SCAN+rVV10_bonds_A": ["Sn: 1 Te at 2.90, 2 Te at 3.08, 2 Te at 3.24"], "tension_along_x_and_y_N_per_m": {"r²SCAN+rVV10": [-1.04, -1.43], "r²SCAN": [-0.81, -1.28], "PBEsol": [-1.7, -1.7], "LDA": [-1.82, -1.82]}, "effective_charge_e": {"r²SCAN+rVV10": 7.7, "r²SCAN": 7.1}, "gap_eV": {"r²SCAN+rVV10": 0.581, "r²SCAN": 0.653, "PBEsol": 0.415, "PBEsol with spin–orbit coupling": 0.293, "LDA": 0.381}, "valence_and_conduction_edges_against_the_vacuum_above_eV": {"r²SCAN+rVV10": [-3.883, -3.302], "r²SCAN": [-3.964, -3.311], "PBEsol": [-3.718, -3.303], "PBEsol with spin–orbit coupling": [-3.689, -3.395], "LDA": [-3.824, -3.442]}, "their_places": {"r²SCAN+rVV10": ["0.80 of the way from Γ to X", "0.83 of the way from Γ to Y"], "PBEsol with spin–orbit coupling": ["0.80 of the way from Γ to Y", "0.80 of the way from Γ to X"]}}, "other_forms'_energies_on_that_lattice_meV_per_cell": {"with the shift turned along y": {"r²SCAN+rVV10": "relaxes to no shift", "r²SCAN": 9.57}, "with the cell's two metals shifted opposite ways": {"r²SCAN+rVV10": "relaxes to no shift", "r²SCAN": "relaxes to no shift", "PBEsol": "relaxes to no shift", "LDA": "relaxes to no shift"}, "relaxed from a start with the two planes slid opposite ways, and the metals close together between the chalcogens": {"r²SCAN+rVV10": 130.7, "r²SCAN": 115.27, "PBEsol": 208.2, "LDA": 208.13}}, "reversal_with_the_lattice_held": {"barrier_meV_per_cell": {"r²SCAN+rVV10": 0.79, "r²SCAN": 9.57}, "methods_agree_that_the_top_is_above_the_polar_form": "yes", "route": {"r²SCAN+rVV10": "By the form with no polar shift, which is its top to within 0.5 meV.", "r²SCAN": "By the form with the shift turned along y, which is its top to within 0.5 meV."}, "r²SCAN+rVV10_path": {"note": "The second half is the first one's image.", "distance_over_all_atoms_A": [0.0, 0.03, 0.06, 0.08, 0.11, 0.15], "energy_meV_per_cell": [0.0, 0.0, 0.3, 0.5, 0.8, 0.7], "bonds_at_the_top_A": ["Sn: 1 Te at 2.90, 1 Te at 3.13, 1 Te at 3.15, 1 Te at 3.18, 1 Te at 3.20", "Sn: 1 Te at 2.90, 1 Te at 3.13, 1 Te at 3.15, 1 Te at 3.18, 1 Te at 3.19"], "largest_force_left_at_the_top_eV_per_A": 0.006}}, "r²SCAN+rVV10_structure_relaxed_from_a_polar_start": {"cell_A": [[4.513, 0.0, 0.0], [0.0, 4.4105, 0.0], [0.0, 0.0, 18.0]], "fractional_positions": {"Sn": "0.0547 0.0000 0.5746; 0.5547 0.5000 0.4254", "Te": "0.5301 0.5000 0.5866; 0.0301 0.0000 0.4134"}}, "notes_on_the_results": {"doubts": ["HSE06's barrier isn't given, since at its coarser settings r²SCAN+rVV10's is 1.47 meV, in place of 0.79.", "HSE06's energy with no polar shift isn't given, since at its coarser settings r²SCAN+rVV10's is 1.40 meV, in place of 0.67.", "In r²SCAN+rVV10 the polar well is so shallow that twice as many k-points along each side change its depth by over a third. So r²SCAN+rVV10's polar shift and polarisation are rough."]}, "run_times": ["r²SCAN+rVV10 relaxation in VASP (4 atoms): 463 s on 32 vCPUs (AMD EPYC).", "r²SCAN+rVV10 relaxation in VASP, 8 runs (4 atoms): 238 to 729 s each on 16 vCPUs (AMD EPYC, Intel Xeon).", "r²SCAN+rVV10 single point and bands in VASP (4 atoms): 131 s on 32 vCPUs (AMD EPYC).", "r²SCAN+rVV10 elastic band in VASP (4 atoms): 1,544 s on 32 vCPUs (AMD EPYC).", "r²SCAN+rVV10 Berry phases in VASP (4 atoms): 490 s on 32 vCPUs (AMD EPYC).", "r²SCAN+rVV10 single points in VASP, 10 runs (4 atoms): 90 to 251 s each on 32 vCPUs (AMD EPYC, Intel Xeon).", "r²SCAN relaxation in VASP, 8 runs (4 atoms): 227 to 959 s each on 16 vCPUs (AMD EPYC).", "r²SCAN single point and bands in VASP (4 atoms): 93 s on 32 vCPUs (AMD EPYC).", "r²SCAN elastic band in VASP (4 atoms): 1,076 s on 32 vCPUs (Intel Xeon).", "r²SCAN Berry phases in VASP (4 atoms): 327 s on 32 vCPUs (AMD EPYC).", "r²SCAN single points in VASP, 10 runs (4 atoms): 85 to 428 s each on 32 vCPUs (AMD EPYC, Intel Xeon).", "PBEsol relaxation in VASP, 5 runs (4 atoms): 56 to 590 s each on 8 vCPUs (AMD EPYC, Intel Xeon).", "PBEsol single point and bands in VASP (4 atoms): 58 s on 16 vCPUs (AMD EPYC).", "PBEsol single point and bands with spin–orbit coupling in VASP (4 atoms): 150 s on 32 vCPUs (Intel Xeon).", "PBEsol relaxation in VASP (4 atoms): 231 s on 16 vCPUs (AMD EPYC).", "LDA relaxation in VASP, 5 runs (4 atoms): 49 to 452 s each on 8 vCPUs (AMD EPYC, Intel Xeon).", "LDA single point and bands in VASP (4 atoms): 91 s on 16 vCPUs (AMD EPYC).", "LDA relaxation in VASP (4 atoms): 407 s on 16 vCPUs (AMD EPYC).", "HSE06 single point in VASP, 3 runs (4 atoms): 4,077 to 4,876 s each on 32 vCPUs (AMD EPYC, Intel Xeon).", "r²SCAN+rVV10 single points with spin in VASP, 2 runs (4 atoms): 278 to 611 s each on 16 vCPUs (AMD EPYC, Intel Xeon).", "HSE06 Berry phases in VASP (4 atoms): 6,286 s on 16 vCPUs (AMD EPYC)."]}